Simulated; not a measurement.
{"material": "amorphous SiO₂/largely crystalline HfO₂ with an oxide layer of 50% Nb and 50% Sc", "family": "dipole layers between amorphous silica and largely crystalline hafnia", "design": {"dopant": "Sc", "codopant": "Nb", "share": 50}, "added_cations_1e14_per_cm2": {"Nb": 3.63, "Sc": 3.63}, "method": "Learned potentials made this structure. NEP89 quenched the two films, and PET-MAD relaxed them, and then, with every mass set to 25 u, melted the middle of the stack at 5000 K, held it at 3200 K for 4.5 ps, cooled it to 1400 K in 9 ps and then to 100 K, and relaxed it. r²SCAN at 500 eV (PAW, Γ point, dipole correction) then relaxed it for up to 12 steps, towards 0.12 eV/Å. Atoms tagged 0 stayed where the potentials put them, and those tagged 2 moved as one body. The undoped stacks' and crystalline oxides' values were calculated beforehand in the DFT code, with the same PAW files. A threshold shift is the vacuum step of a blank, which is the same stack with a layer of HfO₂, less this stack's.", "check_against_measurements": "This method missed its check: for six elements, differences between mean shifts were 0.32 V off, where 0.25 was allowed and predicting no change gives 0.44. That supports a large change's direction, and not its size. The other quantities are unchecked. No measured shift was compared for Nb. Measured with Sc alone, in other stacks: −0.05 V for a whole film of its oxide, with fixed charge taken out (Adachi et al., ECS Transactions 11(4), 157, 2007).", "limits": "There is no silicon channel, gate metal or fixed charge, and the layer was put at the interface by hand. The potentials have no explicit long-range electrostatics. PET-MAD's energies favour large dipoles more than r²SCAN's do, so it probably exaggerates differences between layers. The slab's free faces can set its gap. The melt's height is fixed by an assumed volume for each oxide, which the added thickness mostly repeats.", "note": "This is one small glass. Its step scatters from glass to glass by 0.6 to 1.2 V, depending on the layer, so only the mean of many is a prediction. A state's shares are as the DFT code divides it among the atoms, and another division would give other shares.", "zero_of_the_shifts": "The blank only adds HfO₂ to HfO₂, which should shift nothing, yet its vacuum step lies 0.26 ± 0.05 V from that of the stack with no layer, for an unknown cause. So the zero of these shifts is unsure by about that much, and those from the blank were mostly more negative than the measured ones. This layer's mean shift is negative from the blank and positive from the stack with no layer, so the calculation doesn't show which way it moves a threshold.", "threshold_shift_of_all_cells_V": {"mean": -0.1, "standard_error": 0.065, "cells": 128, "mean_from_the_stack_with_no_layer": 0.164}, "r2SCAN": {"vacuum_step_hafnia_less_silica_eV": -0.89, "slab_gap_eV": 3.63, "highest_filled_state_shares": {"O": 0.93, "Si": 0.03, "Hf": 0.01, "Sc": 0.01, "Nb": 0.03}, "lowest_empty_state_shares": {"O": 0.33, "Si": 0.0, "Hf": 0.02, "Sc": 0.06, "Nb": 0.59}, "threshold_shift_V": -0.076, "largest_force_left_eV_per_angstrom": 0.108, "dopants": {"Nb": {"effective_coordination_number": 4.38, "oxygen_bond_angstrom": 1.907, "share_of_its_oxygens_on_Si": 0.28, "share_of_its_oxygens_on_Hf": 0.5}, "Sc": {"effective_coordination_number": 4.71, "oxygen_bond_angstrom": 2.068, "share_of_its_oxygens_on_Si": 0.55, "share_of_its_oxygens_on_Hf": 0.3}}, "Si_O_Si_bridges": 41, "oxygens_on_one_Si": 13, "O_O_bonds": 0}, "HSE06_on_that_structure": {"vacuum_step_hafnia_less_silica_eV": -0.996, "slab_gap_eV": 4.748}, "structure_from_the_learned_potentials": {"cell_angstrom": [10.5, 10.5, 29.0], "elements": "O Si Si Si O O O Si O O O O O O O Si O O Si Si O O Si O O Si O O Si O Si O Si O Si O O O Si O O O O O Si Si O O O Si O O O O Si O O Si O O O O O Si O Si O Si Si Si O O O O Hf O O O Hf Hf O Hf O Hf Hf O O Hf O O O O Hf O O O O Hf Hf O O O Hf O O Hf O O O O Hf O Hf Hf O O Hf Hf Hf O O O O O O O O O Hf O O Hf Hf Hf Hf O O O O Hf O O O O O O O O O O Sc Nb O Sc O O Sc O Nb O O Sc O O Nb O O Nb", "tags": "000101011001010100111011011100010111100000010000100101010111101011000101121212111112222212121112122222221121222112121211212212111121221211222111111111111111111111111111", "positions_angstrom": [[7.743, 0.365, 5.459], [9.655, 6.299, 8.078], [7.18, 1.645, 6.334], [10.12, 9.465, 12.066], [1.966, 5.513, 5.661], [2.876, 3.787, 9.642], [10.245, 7.582, 7.293], [2.263, 9.572, 10.212], [0.339, 9.53, 13.496], [6.762, 8.245, 5.265], [7.498, 1.3, 7.912], [9.343, 1.556, 10.011], [8.402, 5.485, 7.427], [6.347, 2.174, 14.357], [0.429, 5.288, 7.999], [8.164, 0.935, 10.972], [3.124, 0.401, 6.685], [3.268, 7.054, 7.423], [0.633, 0.286, 14.572], [1.379, 2.561, 12.594], [7.221, 6.778, 10.905], [9.973, 4.476, 5.708], [5.617, 7.116, 10.892], [1.757, 7.534, 16.262], [5.882, 6.712, 7.252], [8.806, 6.7, 11.116], [5.57, 3.859, 12.523], [8.95, 0.065, 12.082], [1.796, 0.036, 7.555], [5.55, 1.588, 6.135], [4.544, 6.226, 8.01], [0.575, 10.069, 10.631], [3.195, 3.532, 8.102], [3.156, 0.388, 10.546], [9.931, 4.745, 13.374], [7.355, 2.061, 11.779], [2.801, 3.241, 12.526], [1.057, 1.199, 8.45], [6.973, 10.341, 8.461], [4.412, 6.795, 5.125], [4.245, 4.676, 7.628], [9.366, 8.758, 5.273], [4.045, 2.17, 8.211], [0.573, 5.716, 14.023], [7.913, 9.271, 5.854], [8.308, 4.665, 6.03], [7.144, 5.593, 5.226], [2.264, 9.379, 8.601], [5.836, 2.264, 18.183], [2.872, 6.86, 5.846], [5.365, 10.351, 8.103], [4.866, 6.553, 9.556], [7.734, 9.245, 7.502], [2.665, 8.527, 11.296], [6.051, 6.814, 5.64], [1.237, 2.057, 10.994], [7.751, 3.126, 6.004], [6.049, 2.325, 12.763], [0.053, 3.408, 12.766], [8.683, 4.05, 20.024], [9.548, 8.035, 11.705], [1.903, 3.441, 7.09], [9.411, 6.583, 9.627], [0.908, 4.65, 6.567], [9.18, 5.508, 12.148], [5.392, 5.316, 13.289], [0.64, 10.018, 6.584], [0.274, 8.526, 6.093], [4.538, 0.976, 7.253], [0.396, 1.193, 9.943], [1.712, 7.989, 5.455], [7.322, 10.4, 10.031], [5.698, 5.631, 18.273], [2.112, 5.81, 22.054], [9.817, 2.327, 19.706], [10.085, 2.315, 21.847], [4.932, 1.312, 12.18], [2.113, 9.311, 22.056], [4.504, 2.28, 19.774], [4.435, 5.79, 19.795], [3.096, 2.238, 18.215], [9.766, 5.843, 19.718], [4.446, 5.463, 14.551], [3.579, 9.31, 23.454], [6.243, 0.567, 22.352], [7.358, 2.318, 22.055], [4.83, 5.816, 21.87], [6.243, 7.565, 22.352], [0.449, 6.119, 18.067], [4.874, 0.564, 23.827], [1.61, 10.272, 15.766], [7.689, 4.067, 23.871], [9.745, 9.287, 19.74], [5.939, 3.98, 20.227], [0.721, 4.116, 20.028], [7.356, 9.316, 22.057], [5.886, 9.33, 18.253], [3.578, 2.309, 23.454], [8.835, 2.315, 23.435], [10.128, 7.565, 23.801], [7.687, 0.568, 23.87], [10.084, 5.814, 21.847], [3.578, 5.81, 23.452], [4.83, 9.315, 21.871], [3.113, 9.415, 18.042], [1.885, 0.559, 18.558], [2.43, 7.559, 23.87], [8.693, 0.586, 19.88], [2.431, 4.06, 23.87], [4.874, 7.561, 23.827], [0.999, 0.56, 22.335], [4.475, 3.584, 16.306], [1.892, 7.645, 18.465], [0.999, 4.06, 22.332], [3.383, 0.521, 20.004], [2.43, 0.56, 23.875], [7.201, 4.052, 18.602], [8.835, 5.814, 23.434], [1.96, 3.93, 18.359], [3.401, 4.038, 19.935], [10.129, 4.062, 23.803], [0.706, 7.529, 20.19], [10.126, 0.565, 23.802], [4.874, 4.064, 23.828], [5.936, 7.534, 20.152], [4.831, 2.317, 21.871], [5.948, 0.585, 20.172], [6.686, 6.9, 16.429], [4.543, 9.325, 19.726], [3.396, 7.599, 19.883], [2.113, 2.309, 22.056], [7.146, 7.58, 18.461], [0.998, 7.561, 22.332], [8.834, 9.314, 23.435], [7.216, 0.459, 18.443], [7.358, 5.815, 22.055], [3.086, 5.791, 18.09], [7.152, 1.006, 16.452], [7.689, 7.564, 23.869], [6.243, 4.066, 22.353], [10.084, 9.315, 21.847], [0.631, 2.232, 18.174], [0.71, 0.607, 20.215], [8.476, 2.418, 18.071], [4.954, 6.319, 12.126], [1.406, 4.431, 16.406], [3.718, 9.342, 13.989], [8.641, 7.546, 19.966], [4.284, 7.842, 16.271], [9.337, 6.605, 15.815], [4.551, 5.829, 16.462], [0.686, 6.064, 15.908], [8.268, 5.769, 18.23], [3.511, 2.439, 10.902], [5.474, 8.687, 11.138], [7.171, 4.003, 16.42], [4.196, 9.773, 12.061], [1.442, 1.297, 13.579], [3.4, 9.339, 15.763], [8.352, 9.238, 18.163], [4.337, 0.561, 16.062], [8.577, 2.306, 15.878], [6.91, 5.729, 13.874], [9.846, 1.032, 15.165], [5.42, 2.071, 16.129], [9.027, 4.183, 14.628], [0.643, 9.335, 18.324], [7.726, 5.643, 15.558]]}, "structure_after_r2SCAN": {"cell_angstrom": [10.5, 10.5, 29.0], "elements": "O Si Si Si O O O Si O O O O O O O Si O O Si Si O O Si O O Si O O Si O Si O Si O Si O O O Si O O O O O Si Si O O O Si O O O O Si O O Si O O O O O Si O Si O Si Si Si O O O O Hf O O O Hf Hf O Hf O Hf Hf O O Hf O O O O Hf O O O O Hf Hf O O O Hf O O Hf O O O O Hf O Hf Hf O O Hf Hf Hf O O O O O O O O O Hf O O Hf Hf Hf Hf O O O O Hf O O O O O O O O O O Sc Nb O Sc O O Sc O Nb O O Sc O O Nb O O Nb", "tags": "000101011001010100111011011100010111100000010000100101010111101011000101121212111112222212121112122222221121222112121211212212111121221211222111111111111111111111111111", "positions_angstrom": [[7.743, 0.365, 5.459], [9.655, 6.299, 8.078], [7.18, 1.645, 6.334], [10.076, 9.455, 12.048], [1.966, 5.513, 5.661], [2.838, 3.78, 9.632], [10.245, 7.582, 7.293], [2.207, 9.549, 10.204], [0.306, 9.543, 13.467], [6.762, 8.245, 5.265], [7.498, 1.3, 7.912], [9.328, 1.552, 9.971], [8.402, 5.485, 7.427], [6.284, 2.198, 14.191], [0.429, 5.288, 7.999], [8.155, 0.935, 10.931], [3.124, 0.401, 6.685], [3.268, 7.054, 7.423], [0.478, 0.309, 14.554], [1.252, 2.572, 12.587], [7.179, 6.89, 10.816], [9.973, 4.476, 5.708], [5.577, 7.179, 10.844], [1.537, 7.46, 16.011], [5.882, 6.712, 7.252], [8.741, 6.722, 11.07], [5.405, 3.815, 12.27], [8.921, 0.07, 12.057], [1.796, 0.036, 7.555], [5.55, 1.588, 6.135], [4.544, 6.226, 8.01], [0.52, 10.043, 10.6], [3.195, 3.532, 8.102], [3.074, 0.374, 10.547], [9.743, 4.669, 13.232], [7.311, 2.074, 11.672], [2.661, 3.276, 12.538], [1.057, 1.199, 8.45], [6.973, 10.341, 8.461], [4.412, 6.795, 5.125], [4.245, 4.676, 7.628], [9.366, 8.758, 5.273], [4.045, 2.17, 8.211], [0.427, 5.651, 13.775], [7.913, 9.271, 5.854], [8.308, 4.665, 6.03], [7.144, 5.593, 5.226], [2.264, 9.379, 8.601], [5.527, 2.114, 17.918], [2.872, 6.86, 5.846], [5.365, 10.351, 8.103], [4.832, 6.563, 9.542], [7.734, 9.245, 7.502], [2.606, 8.482, 11.257], [6.051, 6.814, 5.64], [1.201, 2.013, 11.003], [7.751, 3.126, 6.004], [5.981, 2.324, 12.606], [-0.14, 3.339, 12.598], [8.34, 3.906, 19.75], [9.509, 8.013, 11.722], [1.903, 3.441, 7.09], [9.407, 6.608, 9.613], [0.908, 4.65, 6.567], [8.973, 5.456, 12.043], [5.255, 5.238, 13.129], [0.64, 10.018, 6.584], [0.274, 8.526, 6.093], [4.538, 0.976, 7.253], [0.376, 1.178, 9.928], [1.712, 7.989, 5.455], [7.328, 10.37, 10.021], [5.437, 5.506, 18.004], [1.738, 5.633, 21.756], [9.5, 2.16, 19.41], [9.711, 2.138, 21.549], [4.866, 1.281, 12.098], [1.739, 9.134, 21.758], [4.143, 2.106, 19.479], [4.119, 5.626, 19.504], [2.78, 2.076, 17.903], [9.455, 5.66, 19.408], [4.208, 5.315, 14.306], [3.204, 9.132, 23.156], [5.869, 0.389, 22.054], [6.984, 2.14, 21.756], [4.456, 5.638, 21.572], [5.869, 7.387, 22.054], [0.2, 5.916, 17.778], [4.499, 0.386, 23.528], [1.4, 10.337, 15.817], [7.315, 3.889, 23.573], [9.415, 9.12, 19.44], [5.579, 3.82, 19.934], [0.379, 3.946, 19.731], [6.981, 9.139, 21.759], [5.574, 9.154, 17.985], [3.204, 2.132, 23.156], [8.461, 2.138, 23.137], [9.753, 7.388, 23.503], [7.313, 0.39, 23.572], [9.71, 5.637, 21.549], [3.203, 5.632, 23.154], [4.456, 9.138, 21.573], [2.83, 9.223, 17.79], [1.544, 0.399, 18.184], [2.056, 7.382, 23.572], [8.352, 0.418, 19.598], [2.056, 3.883, 23.572], [4.5, 7.384, 23.529], [0.624, 0.383, 22.037], [4.172, 3.456, 16.066], [1.591, 7.475, 18.226], [0.624, 3.882, 22.034], [3.026, 0.354, 19.682], [2.056, 0.382, 23.577], [6.879, 3.88, 18.341], [8.461, 5.636, 23.136], [1.647, 3.765, 18.048], [3.058, 3.879, 19.62], [9.755, 3.884, 23.505], [0.355, 7.336, 19.901], [9.752, 0.387, 23.504], [4.5, 3.886, 23.53], [5.594, 7.362, 19.871], [4.457, 2.139, 21.573], [5.589, 0.418, 19.877], [6.438, 6.839, 16.153], [4.21, 9.17, 19.454], [3.06, 7.433, 19.644], [1.739, 2.131, 21.758], [6.819, 7.426, 18.185], [0.624, 7.384, 22.034], [8.46, 9.137, 23.136], [6.896, 0.281, 18.168], [6.983, 5.638, 21.757], [2.822, 5.66, 17.802], [6.857, 0.842, 16.201], [7.314, 7.387, 23.571], [5.869, 3.888, 22.055], [9.709, 9.137, 21.549], [0.31, 2.098, 17.865], [0.361, 0.443, 19.88], [8.159, 2.261, 17.813], [4.929, 6.378, 12.072], [1.217, 4.3, 16.088], [3.377, 9.313, 13.845], [8.308, 7.346, 19.647], [4.07, 7.696, 16.006], [9.165, 6.549, 15.585], [4.294, 5.672, 16.208], [0.5, 5.958, 15.651], [8.005, 5.572, 17.839], [3.423, 2.458, 10.938], [5.412, 8.747, 11.059], [6.869, 3.849, 16.197], [4.11, 9.765, 12.026], [1.302, 1.365, 13.635], [3.16, 9.194, 15.625], [8.041, 9.077, 17.876], [4.122, 0.435, 15.855], [8.24, 2.187, 15.627], [6.746, 5.516, 13.793], [9.603, 0.95, 15.038], [5.153, 1.973, 15.896], [8.904, 4.118, 14.53], [0.332, 9.135, 18.054], [7.565, 5.54, 15.49]]}, "run_times": ["melt and quench of 2 cells with the learned potential PET-MAD, 64 runs (168 atoms): 2,104 to 5,550 s each on 4 vCPUs (AMD EPYC, Intel Xeon).", "r²SCAN relaxation, 128 runs (168 atoms): 101 to 1,248 s each on 16 vCPUs (AMD EPYC, Intel Xeon).", "HSE06 single point, 4 runs (168 atoms): 422 to 907 s each on 16 vCPUs (AMD EPYC, Intel Xeon)."]}